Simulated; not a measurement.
{"formula": "Ca2La3Ge3", "space_group": "P6_3/mcm", "property": "magnetic ground state among collinear orders", "method": {"name": "r²SCAN", "program": "dft", "known_error": "On metals with no moment on V to Ni or in an f shell in our tests, it told rightly whether a magnet has a net moment or is an antiferromagnet in 4 of 7, gave moments to 7 of 18 that have no magnetic order, and made weak magnets' moments several times too large. Its competing phases and elements may have used any of our builds. Put on one zero, their energies agreed within 0.13 meV per atom in nine of ten, but about one magnetic run in fifty ended in another state."}, "notes": ["The moments are spins alone, and a site's is that within a sphere whose radius is about 0.4 of its atom's shortest bond."], "caution": "Some of these results are doubtful; see the notes after them.", "values": {"magnetic_order": "antiferromagnetic", "kind_of_order_is_decided_in_this_method": true, "net_moment_μB_per_formula_unit": 0.0, "site_moments_μB": {"La": [0.06, -0.06]}, "list_of_orders": [{"order": "the ground state's order", "energy_meV_per_magnetic_atom": -5.9}, {"order": "parallel spins", "energy_meV_per_magnetic_atom": 0}, {"order": "no moments", "energy_meV_per_magnetic_atom": 33}]}, "structure": {"cell": {"a": 8.986, "c": 6.719}, "sites": [["Ca", "4d", "1/3", "2/3", 0], ["La", "6g", 0.2706, 0, 0.25], ["Ge", "6g", 0.621, 0, 0.25]], "relaxed_in": "r²SCAN", "starting_structure": "a calculated one from the Alexandria database"}, "ground_state": {"method": "r²SCAN", "program": "dft", "energy_above_hull_meV_per_atom": 0}, "notes_on_the_results": {"notes": ["By their coarse meshes of k-points, the list's energies can be several meV off.", "Spins are parallel out to 4.21 Å, and opposed in 2/3 of the La–La pairs at 5.32 Å and in 2/3 at 5.74 Å. The spins form (100) layers 2.1 to 3.6 Å apart, three up and three down. Only some starts reach its moments, and DFT often gives such a metal moments that the real one lacks, so this one's may not be real.", "This is the lowest state found from seven collinear starts. The list's distances and energies, per La, are from rougher runs with fewer k-points, on the structure relaxed from parallel spins. With the full k-points, and relaxed only where that promised a gain, this state lies 5.7 meV per La below parallel spins. Relaxing this order promised next to no gain, so its structure is the one to which the parallel start relaxed. Most of the moment lies outside the spheres of the atoms that count as magnetic, so these energies aren't couplings between those atoms' spins."]}}